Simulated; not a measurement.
{"formula": "V5O9", "space_group": "P1", "property": "magnetic ground state among collinear orders", "method": {"name": "r²SCAN+U (U = 1 eV on V)", "program": "dft", "known_error": "On oxides and halides with a U in our tests, it told rightly whether a magnet has a net moment or is an antiferromagnet in 158 of 184, missed measured ordered moments by 0.3 μB on average, and gave an order to 10 of 11 that really have none. Its competing phases and elements may have used one too. Put on one zero, their energies agreed within 0.13 meV per atom in nine of ten, but about one magnetic run in fifty ended in another state."}, "notes": ["The moments are spins alone, and a site's is that within a sphere whose radius is about 0.4 of its atom's shortest bond.", "A label such as V1 counts that element's sites, in the structure's order.", "In our tests on oxides, the gap in r²SCAN with a U missed measured ones by 0.5 eV on average, and was about as often too wide as too narrow."], "caution": "Some of these results are doubtful; see the notes after them.", "values": {"magnetic_order": "ferromagnetic", "kind_of_order_is_decided_in_this_method": true, "net_moment_μB_per_formula_unit": 7.0, "magnetisation_T": 0.57, "site_moments_μB": {"V1": 0.86, "V2": 0.86, "V3": 1.37, "V4": 1.02, "V5": 0.85, "V6": 1.38, "V7": 0.94, "V8": 1.4, "V9": 0.97, "V10": 1.42, "O1": -0.06, "O2": -0.06, "O3": -0.05, "O4": -0.08, "O5": -0.09, "O6": -0.06, "O7": -0.1, "O8": -0.04, "O9": -0.06, "O10": -0.06, "O12": -0.11, "O14": -0.03, "O17": -0.11}, "list_of_orders": [{"order": "parallel spins", "energy_meV_per_magnetic_atom": 0}, {"order": "spins opposed in none of the V2–V6 pairs at 2.78 Å, none of the V1–V5 pairs at 2.81 Å, all of the V10–V5 pairs at 3.01 Å, none of the V1–V7 pairs at 3.02 Å, none of the V3–V9 pairs at 3.44 Å, none of the V1–V3 pairs at 3.45 Å and all of the V10–V6 pairs at 3.50 Å", "energy_meV_per_magnetic_atom": 10.2}, {"order": "spins opposed in none of the V2–V6 pairs at 2.78 Å, all of the V1–V5 pairs at 2.81 Å, none of the V10–V5 pairs at 3.01 Å, all of the V1–V7 pairs at 3.02 Å, none of the V3–V9 pairs at 3.44 Å, all of the V1–V3 pairs at 3.45 Å and none of the V10–V6 pairs at 3.50 Å", "energy_meV_per_magnetic_atom": 10.4}, {"order": "spins opposed in all of the V2–V6 pairs at 2.78 Å, all of the V1–V5 pairs at 2.81 Å, none of the V10–V5 pairs at 3.01 Å, none of the V1–V7 pairs at 3.02 Å, none of the V3–V9 pairs at 3.44 Å, none of the V1–V3 pairs at 3.45 Å and none of the V10–V6 pairs at 3.50 Å", "energy_meV_per_magnetic_atom": 11.5}]}, "structure": {"cell": {"a": 5.526, "b": 6.953, "c": 8.396, "alpha": 70.44, "beta": 74.4, "gamma": 71.83}, "sites": [["V", "1a", 0, 0, 0], ["V", "1a", 0.0072, 0.4935, 0.0093], ["V", "1a", 0.2795, 0.1852, 0.5772], ["V", "1a", 0.2785, 0.6793, 0.5817], ["V", "1a", 0.5436, 0.8615, 0.161], ["V", "1a", 0.5555, 0.3557, 0.1603], ["V", "1a", 0.6389, 0.3403, 0.7796], ["V", "1a", 0.6372, 0.8236, 0.7958], ["V", "1a", 0.9133, 0.0202, 0.3887], ["V", "1a", 0.9241, 0.5321, 0.3704], ["O", "1a", -0.0056, 0.6831, 0.7843], ["O", "1a", 0.0219, 0.7202, 0.4483], ["O", "1a", 0.1831, 0.9818, 0.5077], ["O", "1a", 0.2153, 0.9748, 0.1641], ["O", "1a", 0.2507, 0.9916, 0.8274], ["O", "1a", 0.2896, 0.3678, 0.3512], ["O", "1a", 0.3301, 0.3797, 1.0036], ["O", "1a", 0.3651, 0.3745, 0.6667], ["O", "1a", 0.5252, 0.6401, 0.7231], ["O", "1a", 0.5525, 0.674, 0.3842], ["O", "1a", 0.5891, 0.6455, 0.047], ["O", "1a", 0.6513, 0.029, 0.5602], ["O", "1a", 0.6863, 0.0276, 0.9107], ["O", "1a", 0.6978, 0.0438, 0.2175], ["O", "1a", 0.8574, 0.3096, 0.9497], ["O", "1a", 0.8726, 0.3309, 0.2594], ["O", "1a", 0.8977, 0.3305, 0.6093], ["O", "1a", 0.9623, 0.7158, 0.1194]], "relaxed_in": "r²SCAN+U (U = 1 eV on V)", "starting_structure": "a calculated one from the Materials Project"}, "ground_state": {"method": "r²SCAN+U", "program": "dft", "energy_above_hull_meV_per_atom": 0}, "notes_on_the_results": {"notes": ["By their coarse meshes of k-points, the list's energies can be several meV off.", "This is the lowest state found from 50 collinear starts. The list's distances and energies, per V, are from rougher runs with fewer k-points, on the structure relaxed from parallel spins. An order that turns over less often, as with two layers up and two down, lies closer to parallel spins, at +8.8 meV per V with the full k-points, but isn't counted as the best other state. The list leaves out further states, from +11.6 up.", "The electrons with a U may settle in several states, and this is the lowest that a search found in this cell."]}}